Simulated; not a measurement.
{"step": "Si–H + HF → Si–F + H₂", "site": "a dangling bond on Si, backed by three O", "place": "3.6 Å into the amorphous SiO₂ from interface 2, Si(001) under SiO₂", "stack": "SiO₂ on Si(001) (model 3)", "series": ["a molecule that takes the H off one passivated site (at H113, a dangling bond on Si, backed by three O) in a stack of SiO₂ on Si(001) (model 3), by the molecule", "the step X–H + HF → X–F + H₂ (X is the site's own atom), at the dangling bonds in a stack of SiO₂ on Si(001) (model 3)", "X–H + HF → X–F + H₂ (X is the site's own atom), at the dangling bond that H113 leaves in a stack of SiO₂ on Si(001) (model 3), and in stacks of the same bonding, by the channel's share of Ge"], "model": "The clean cell has 208 atoms and is 10.9 × 10.9 Å in the plane. It repeats 18 Å of Si and 12 Å of amorphous SiO₂, with no vacuum. In the plane the Si has r²SCAN's lattice constant (a = 5.444 Å). The film is one small, fully bonded network of about 2.2 g/cm³, which stands in for the glass. The channel's atoms with one, two and three bonds to O number 2, 5 and 2 at interface 1, and 2, 5 and 0 at interface 2. The cell is one of 48 networks that were annealed by switching bonds under a model of springs, with six H atoms on chosen sorts of site. The learned potential PET-MAD relaxed the lowest, and r²SCAN chose among eight for a low energy, a clean gap, a small field in the channel and a usual density. The cell was aged until 47 anneals and pushes with PET-MAD proposed nothing that r²SCAN put 0.01 eV lower. r²SCAN then relaxed its atoms and its period. A real interface has many local structures, and this is only one. The disorder of so small a cell leaves a built-in field of about 0.5 V/nm in the film, in HSE06, which shifts its levels with depth.", "method": "Plane-wave PAW DFT in our DFT code, with waves that fade out about a cutoff of 510 eV and end at 561, the one k-point (¼, ¼, ¼) and 0.01 eV of Gaussian smearing. A model of springs sketched routes for this step, with its possible partners and the sides from which they meet. A learned potential followed those, and proposed 3 routes. The meta-GGA r²SCAN took a single point at each one's top, and relaxed the ends of each, with all atoms free in a fixed lattice. It ran a climbing-image nudged elastic band of five inner images on 3 of them, and the one with about the lowest top is given, with a preference for the named bonds and for low ends. That path dipped under an end, so it was run again from the dip. The screened hybrid HSE06 then relaxed that route's ends and band again. The values in the double range-separated hybrid HISS are single points on HSE06's structures. The values in r²SCAN+rVV10 and the GGA RPBE are single points on r²SCAN's structures. The periodic images of each stage's fitted dipole are removed by this study's own model of layered dielectrics. Every functional's start, top and end were solved with a search for lower electronic states. This is one step at one site of one model, and another mechanism can be lower. The energies have no vibrations, tunnelling or temperature.", "known_errors": "Against 10 measured activation energies of H₂'s reaction with dangling bonds and of the H's loss, with zero-point terms, HSE06 was 0.35 eV off on average (16% of their size). That missed our marks, but beat predicting no change between like cases. The others' mean misses were: HISS 0.36 eV (17%), r²SCAN 0.39 eV (18%). At the Si and Ge of a channel, its barriers counted from H₂ in the gas were on average 0.33 eV too low (21%), and its energies to free an H atom 0.48 eV too high (18%). Some of the measured barriers count from H₂ dissolved in the oxide, which could move that first error by 0.1 eV (6%) either way. Those are all in Si, SiGe, SiC or SiO₂, and no other material's, passivant's or step's energy was checked. In 162 cases drawn at random, a wider search from another seed found a top over 0.1 eV lower in r²SCAN for 11, by up to 1.05 eV (65% of its barrier). In 124 cases, VASP's r²SCAN barrier on the same structures differed by 0.01 eV on average (0.9%). A site alone was relaxed once from the clean stack's structure, with no search for lower forms. ", "notes": ["In HSE06 the path passes a well of at least 0.41 eV, so it is more than one step, and only one of its tops was climbed.", "In r²SCAN the path passes a well of at least 0.38 eV, so it is more than one step, and only one of its tops was climbed."], "conventions": "The reaction energy is the end's less the start's. Each is this route's own local minimum, with the reactants or the products side by side, and their lowest form can lie well under it. Atoms keep their numbers in the clean stack, but for added ones and the site's own H, which follow those, and z runs across the layers. Each near atom is given in one periodic image, so a bond may cross the cell's edge. An IAO charge is an atom's charge in our DFT code's intrinsic atomic orbitals.", "bonds_in_HSE06": {"broken": ["Si112–H209", "F210–H211"], "formed": ["Si112–F210", "H209–H211"]}, "barrier_eV": {"HSE06": 1.74, "HISS": 1.87, "r²SCAN": 1.62, "r²SCAN+rVV10": 1.61, "RPBE": 1.56}, "reverse_barrier_eV": {"HSE06": 2.58, "HISS": 2.77, "r²SCAN": 2.57, "r²SCAN+rVV10": 2.56, "RPBE": 2.41}, "reaction_energy_eV": {"HSE06": -0.84, "HISS": -0.89, "r²SCAN": -0.95, "r²SCAN+rVV10": -0.95, "RPBE": -0.86}, "eV over the neutral passivated site alone and HF in the gas": {"start": {"HSE06": -0.32, "HISS": -0.36, "r²SCAN": -0.45, "r²SCAN+rVV10": -0.59, "RPBE": -0.03}, "top": {"HSE06": 1.42, "HISS": 1.51, "r²SCAN": 1.16, "r²SCAN+rVV10": 1.02, "RPBE": 1.52}, "end": {"HSE06": -1.16, "HISS": -1.25, "r²SCAN": -1.41, "r²SCAN+rVV10": -1.54, "RPBE": -0.89}}, "eV over the neutral passivated site alone and H₂ in the gas": {"start": {"HSE06": 0.97, "HISS": 1.0, "r²SCAN": 1.03, "r²SCAN+rVV10": 0.94, "RPBE": 1.16}, "top": {"HSE06": 2.71, "HISS": 2.87, "r²SCAN": 2.64, "r²SCAN+rVV10": 2.54, "RPBE": 2.72}, "end": {"HSE06": 0.13, "HISS": 0.11, "r²SCAN": 0.08, "r²SCAN+rVV10": -0.01, "RPBE": 0.31}}, "reaction_energy_between_the_separated_parts_eV": {"HSE06": -1.29, "HISS": -1.36, "r²SCAN": -1.48, "r²SCAN+rVV10": -1.52, "RPBE": -1.2}, "agreement_of_the_functionals": {"spread_of_the_barrier": "0.31 eV, or 18% of HSE06's barrier", "all_give_the_reaction_energy_one_sign": true}, "paths": {"HSE06": {"distance_along_it_angstrom": [0.0, 3.19, 5.49, 7.62, 9.68, 10.17, 12.76], "uncorrected_energy_eV": [0.0, 1.74, -0.48, -0.84, -0.52, -0.42, -0.84], "lengths_angstrom": {"Si112–H209": [1.46, 1.67, 3.26, 4.25, 3.25, 3.08, 4.19], "Si112–F210": [3.3, 1.92, 1.58, 1.57, 1.57, 1.57, 1.57], "H209–H211": [3.23, 0.97, 0.74, 0.74, 0.74, 0.74, 0.74], "F210–H211": [0.95, 1.19, 2.11, 2.23, 2.44, 2.42, 2.34]}}, "r²SCAN": {"distance_along_it_angstrom": [0.0, 3.24, 6.45, 7.59, 11.7, 14.06, 17.31], "uncorrected_energy_eV": [0.0, 1.62, -0.88, -0.8, -0.72, -0.5, -0.95], "lengths_angstrom": {"Si112–H209": [1.46, 1.66, 3.68, 3.66, 2.69, 2.85, 4.21], "Si112–F210": [3.39, 1.94, 1.57, 1.57, 1.58, 1.58, 1.58], "H209–H211": [3.25, 0.97, 0.74, 0.74, 0.74, 0.74, 0.74], "F210–H211": [0.95, 1.2, 2.51, 2.42, 2.77, 2.48, 2.39]}}}, "hydrogen's_vibrations_in_r²SCAN": {"moving_atoms_with_all_others_held": ["H209", "H211"], "harmonic_modes_per_cm": {"start": [709, 812, 838, 851, 2283, 3336], "top": ["748i", 361, 1103, 1173, 1819, 2113], "end": [159, 184, 274, 291, 451, 4456]}, "zero_point_energy_to_add_eV": {"barrier": {"H": -0.14, "D": -0.099}, "reverse_barrier": {"H": 0.047, "D": 0.033}, "reaction_energy": {"H": -0.187, "D": -0.132}}}, "rates": {"about": "Estimates as (kT/h) exp(−barrier/kT), with any zero-point term above, and with no entropy or tunnelling. They are for atoms that already lie as at that end, so the supply of a reactant isn't in them. A barrier under 0.15 eV has none, nor has a path with no top between its ends, or an end that is held or that lies over a dip. The isotope ratio is from the harmonic partition functions of the modes above. An error of 0.1 eV is a factor of 18 at 125 °C, and of 6 at 400 °C.", "forward at 125 °C": {"log10_per_second": {"HSE06": -7.3, "HISS": -9.0, "r²SCAN": -5.8, "r²SCAN+rVV10": -5.7, "RPBE": -5.1}, "spread_in_decades": 3.9, "rate_over_that_with_D_for_every_moving_H": 3.5}, "forward at 400 °C": {"log10_per_second": {"HSE06": 1.2, "HISS": 0.2, "r²SCAN": 2.1, "r²SCAN+rVV10": 2.1, "RPBE": 2.5}, "spread_in_decades": 2.3, "rate_over_that_with_D_for_every_moving_H": 2.3}, "reverse at 125 °C": {"log10_per_second": {"HSE06": -20.3, "HISS": -22.7, "r²SCAN": -20.2, "r²SCAN+rVV10": -20.1, "RPBE": -18.2}, "spread_in_decades": 4.5, "rate_over_that_with_D_for_every_moving_H": 1.6}, "reverse at 400 °C": {"log10_per_second": {"HSE06": -6.5, "HISS": -7.9, "r²SCAN": -6.4, "r²SCAN+rVV10": -6.4, "RPBE": -5.2}, "spread_in_decades": 2.7, "rate_over_that_with_D_for_every_moving_H": 1.8}}, "electrons_in_HSE06": {"gap of Si, eV": 1.13, "start": {"iao_charges": {"H209": -0.17, "F210": -0.54, "H211": 0.46, "Si112": 1.59}}, "top": {"iao_charges": {"H209": -0.14, "F210": -0.53, "H211": 0.31, "Si112": 1.75}}, "end": {"iao_charges": {"H209": 0.0, "F210": -0.55, "H211": -0.01, "Si112": 1.92}}}, "ends_in_HSE06": {"start": [{"atom": "H209", "bonds_angstrom": {"Si112": 1.462}}, {"atom": "F210", "bonds_angstrom": {"H211": 0.945}}, {"atom": "H211", "bonds_angstrom": {"F210": 0.945}}, {"atom": "Si112", "bonds_angstrom": {"H209": 1.462, "O195": 1.614, "O199": 1.622, "O151": 1.643}, "bond_angles_degrees": [105.1, 108.9, 109.2, 110.2, 111.7, 111.8]}], "end": [{"atom": "H209", "bonds_angstrom": {"H211": 0.741}}, {"atom": "F210", "bonds_angstrom": {"Si112": 1.572}}, {"atom": "H211", "bonds_angstrom": {"H209": 0.741}}, {"atom": "Si112", "bonds_angstrom": {"F210": 1.572, "O195": 1.599, "O199": 1.606, "O151": 1.621}, "bond_angles_degrees": [106.4, 107.8, 108.3, 108.4, 111.7, 114.0]}]}, "near_atoms_in_HSE06_angstrom": {"start": {"H211": [-1.46, 1.36, -1.9], "H209": [0.26, -0.38, 0.21], "F210": [-1.7, 0.53, -1.52], "Si112": [-0.46, -1.53, 0.75], "O199": [-1.52, -1.01, 1.87], "O195": [-1.23, -2.35, -0.41], "O151": [0.62, -2.59, 1.39], "O178": [0.51, 2.56, 1.67], "O162": [-1.87, 2.66, 0.51], "O143": [2.82, -2.14, 0.08], "O202": [2.75, 1.36, 2.09], "H115": [-0.58, 3.28, -1.81], "Si129": [-2.47, -0.2, 2.89], "Si130": [1.92, -3.31, 0.77], "O145": [-1.8, -1.9, -2.95], "Si121": [-1.93, -2.92, -1.72], "O114": [-0.99, 2.77, -2.52], "Si133": [1.96, 2.75, 2.35], "Si136": [-3.35, 2.17, 0.98], "O148": [0.12, 4.15, -0.35], "O150": [-4.21, 1.39, -0.12], "Si140": [4.27, -1.41, 0.26], "O158": [2.6, 2.44, -2.93], "O163": [4.56, -0.16, -0.73], "O180": [2.71, 4.25, -1.0], "O192": [-1.93, -0.23, -4.96], "Si124": [-0.82, 3.25, -4.07], "O182": [4.59, 2.48, -1.24], "Si132": [3.58, 3.41, -2.08], "Si127": [2.11, 2.25, -4.45], "O149": [-4.78, 0.86, -2.6], "O177": [-1.98, 2.47, -4.85]}, "top, those over 0.1 Å from the start": {"H211": [0.0, 0.0, 0.0], "H209": [0.71, -0.47, 0.48], "F210": [-1.14, -0.02, -0.34], "Si112": [-0.56, -1.53, 0.71], "O195": [-1.17, -2.49, -0.42], "H115": [-0.68, 3.21, -1.87], "O114": [-1.11, 2.78, -2.62], "O177": [-1.96, 2.52, -5.0]}, "end, those over 0.1 Å from the start": {"H211": [1.84, 1.15, -0.33], "H209": [1.85, 1.24, -1.07], "F210": [0.13, -0.34, 0.21], "Si112": [-0.56, -1.62, 0.81], "O199": [-1.59, -1.1, 1.93], "O195": [-1.31, -2.39, -0.37], "H115": [-0.64, 3.12, -1.84], "O145": [-1.86, -1.82, -2.88], "O114": [-1.1, 2.72, -2.58], "O177": [-1.98, 2.51, -4.96]}}, "other_routes_in_r²SCAN": ["Its top lies 0.00 eV over the given one's.", "Its top lies 0.12 eV over the given one's."], "run_times": ["r²SCAN relaxation in our DFT code (208 atoms): 37 s on 16 vCPUs (AMD EPYC).", "r²SCAN single point with a search for lower states in our DFT code, 5 runs (208 to 210 atoms): 67 to 196 s each on 16 vCPUs (AMD EPYC, Intel Xeon, Intel Xeon 6975P-C).", "sketches of the reaction's routes from a model of springs: 4 s on 2 vCPUs (AMD EPYC).", "searches for saddles and their ends with a learned potential, and not DFT (210 atoms): 132 s on one shared H100.", "r²SCAN single point in our DFT code, 3 runs (210 atoms): 35 to 48 s each on 16 vCPUs (AMD EPYC, AMD EPYC 9755, Intel Xeon).", "r²SCAN relaxation of a reaction's end in our DFT code, 9 runs (208 to 210 atoms): 43 to 180 s each on 16 vCPUs (AMD EPYC, AMD EPYC 9755, Intel Xeon, Intel Xeon 6975P-C).", "r²SCAN elastic band in our DFT code, 4 runs (210 atoms): 900 to 2,267 s each on 16 vCPUs (AMD EPYC, Intel Xeon).", "HSE06 relaxation in our DFT code (208 atoms): 17 s on one H200.", "HSE06 single point with a search for lower states in our DFT code, 2 runs (208 atoms): 24 to 27 s each on one H200.", "HSE06 relaxation of a reaction's end in our DFT code, 2 runs (210 atoms): 322 to 802 s each on 16 vCPUs (AMD EPYC, Intel Xeon).", "HSE06 elastic band in our DFT code (210 atoms): 3,564 s on 16 vCPUs (AMD EPYC).", "HSE06 single point with a search for lower states in our DFT code, 3 runs (210 atoms): 27 to 28 s each on one H100.", "HSE06 relaxation of a reaction's end in our DFT code (208 atoms): 11 s on one H200.", "HISS single point with a search for lower states in our DFT code, 3 runs (210 atoms): 41 to 42 s each on one H100.", "HISS single point with a search for lower states in our DFT code, 2 runs (208 atoms): 40 to 50 s each on one H200.", "RPBE single point with a search for lower states in our DFT code, 5 runs (208 to 210 atoms): 53 to 186 s each on 16 vCPUs (AMD EPYC, Intel Xeon).", "r²SCAN+rVV10 single point with a search for lower states in our DFT code, 5 runs (208 to 210 atoms): 72 to 269 s each on 16 vCPUs (AMD EPYC, Intel Xeon).", "r²SCAN displacements of hydrogen in our DFT code, 3 runs (210 atoms): 235 to 1,266 s each on 16 vCPUs (AMD EPYC, Intel Xeon)."]}